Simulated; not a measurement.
{"step": "CH3N* → CH3* + N*", "face": "MnP-type RhSi(011)", "about": "Part of a network of reactions for the thermal atomic layer deposition of RhSi on itself. The slab was cut from the crystal at rev-vdW-DF2's lattice (a = 5.570, b = 3.107, c = 6.393 Å), and is 7.0 Å thick, with its lowest 50% of atoms held and Si outermost. In rev-vdW-DF2 it had the lowest surface energy of 38 endings of 9 low-index faces that aren't polar, each in its smallest cell, at chemical potentials midway between those of the film's equilibria with its two neighbouring solids. In rev-vdW-DF2's tests of this slab with Cl, CO and an adatom, a finer k-mesh than the energies' moved an energy of adsorption by up to 0.02 eV (1.2%), and more held layers by 0.05 eV (3.8%), where the percentages are of those energies' mean size. The film is taken to be this form of the crystal, though it may grow in another, or be amorphous.", "method": "Plane-wave PAW DFT in our DFT code. rev-vdW-DF2 made the structures and vibrations, from starts that learned potentials proposed, and r²SCAN+rVV10, optB88-vdW and RPBE are single points on those structures. optB88-vdW is close kin to rev-vdW-DF2, so their agreement shows little, and RPBE has no dispersion, so it binds large fragments too weakly. A star marks what is adsorbed. Each fragment is alone in its cell on a clean face, where a film that grows is crowded and rough. Energies are electronic, with no zero-point energy unless they say so. The slab is Rh48Si48, with its lowest 48 atoms held, in a cell of 1.58 nm² by 22.5 Å, with a dipole correction. Its k-mesh is 2×2 shifted for structures and 2×2 shifted for energies, which are extrapolated from a Gaussian smearing of 0.2 eV. Each energy had a search for lower electronic states. rev-vdW-DF2's also tested for a magnet, and the other methods have spin only where it found one. Wavenumbers are with the slab held still, so by the reduced mass the stretch of a bond to one of its atoms is too low, by up to about half where that atom is much the lighter. Reactants and products are each at their lowest found, and apart, from runs that aren't among those timed here. Atoms count as bonded within 1.22 times the sum of their covalent radii plus 0.1 Å, and hollows of different stacking aren't told apart.", "search": "The learned potential PET-MAD began 18 scans and 40 guesses with the bonds half made, and refined the lowest, which it also tried at 24 other places. Another learned potential climbed from 32 copies of the lowest tops. DFT tried 4 of the lowest paths, and a lower one may exist. Moves between sites and conformers are taken to be faster than the step. One calculator jumped between all these structures, which is the likely cause of any warning on its trajectory's energy.", "known_errors": ["Against 15 barriers of small molecules on Ru, Rh, Ir and NiAl, derived from measurements (three are those of functionals that match molecular beams, one of them RPBE), the mean absolute error was 0.41 eV (46% of the mean size) in rev-vdW-DF2, 0.50 (55%) in r²SCAN+rVV10, 0.35 (39%) in optB88-vdW and 0.16 (18%) in RPBE. On average rev-vdW-DF2 put the 7 from the gas 0.56 eV (77%) too low, the 5 splittings on the surface 0.29 eV (31%) too low and the 3 recombinations 0.28 eV (22%) too high. In rev-vdW-DF2, 29 differences between them of over 0.2 eV (0.87 on average) were 58% off, and 86% had the right sign. So rev-vdW-DF2 missed our pass mark (0.2 eV and 25%, with differences under 50% off and 85% right in sign). RPBE met it. Trends between faces are barely tested. No measured case had a halogen, a precursor or a large ligand, or was on Mo or a silicide.", "A random 162 steps were searched again on PET-MAD alone, about three times as hard and from another seed. In rev-vdW-DF2 its top was over 0.1 eV lower (about 14% of a typical barrier) in 24, and that much higher in 11. Only 10 of the lower ones were converged saddles that lead to the products, and those were at most 0.5 eV lower.", "As a test of the program alone, VASP made r²SCAN+rVV10 single points on the same structures for 1099 steps of smaller fragments without spin. Its barriers differed from our DFT code's by a mean 0.004 eV (0.6% of their mean size), and by at most 0.03."], "outcome": "The top is a saddle that was converged on DFT's forces, with a negative curvature along its mode. DFT relaxations from its two sides gave the structures before and after it. Those could stop at 0.05 eV/Å, so either may be a shelf and no true minimum.", "top_above_the_reactants_eV": {"rev-vdW-DF2": 2.11, "r²SCAN+rVV10": 2.21, "optB88-vdW": 2.12, "RPBE": 2.28, "range": "0.17 eV, 8% of their mean size (0.10 eV without RPBE)"}, "reaction_energy_eV": {"rev-vdW-DF2": -0.02, "r²SCAN+rVV10": -0.07, "optB88-vdW": -0.07, "RPBE": -0.11, "range": "0.09 eV, of values near zero (0.05 eV without RPBE)", "signs": "too near zero to tell"}, "rates": {"about": "By transition-state theory, at kT/h over the highest in free energy of the top and the two sides, with no tunnelling, diffusion or count of equivalent paths. Where two fragments meet, a constant is per site, and is to be multiplied by both coverages. The adsorbate's atoms vibrate harmonically on a rigid slab, with imaginary modes and those under 50 cm⁻¹ raised to that, which understates the entropy of what is loosely bound.", "°C": [200, 300, 400], "forward": {"rev-vdW-DF2_zero_point_change_to_the_top_eV": -0.08, "rev-vdW-DF2_prefactor_over_the_top_at_300_°C_per_s": "4.1e+12", "log10_rate_constant_per_s": {"rev-vdW-DF2": [-9.0, -5.2, -2.5], "r²SCAN+rVV10": [-10.1, -6.1, -3.2], "optB88-vdW": [-9.2, -5.3, -2.6], "RPBE": [-10.9, -6.7, -3.8], "range": [1.9, 1.5, 1.3], "range_without_RPBE": [1.1, 0.9, 0.7]}}, "backward": {"rev-vdW-DF2_zero_point_change_to_the_top_eV": -0.01, "rev-vdW-DF2_prefactor_over_the_top_at_300_°C_per_s": "1.4e+12", "log10_rate_constant_per_s": {"rev-vdW-DF2": [-10.4, -6.5, -3.7], "r²SCAN+rVV10": [-12.0, -7.8, -4.8], "optB88-vdW": [-11.2, -7.1, -4.2], "RPBE": [-13.3, -8.8, -5.7], "range": [2.9, 2.3, 2.0], "range_without_RPBE": [1.6, 1.3, 1.1]}}}, "in_rev-vdW-DF2": {"apart": {"CH3N*": "N to 1 Rh and 1 Si", "CH3*": "C to 1 Si", "N*": "N to 2 Rh and 2 Si"}, "along_the_path": {"before": {"eV_against_the_top_on_the_structures_mesh": -2.05, "parting_C1–N5_Å": 1.45, "bonded": "N to 2 Rh and 1 Si"}, "top": {"eV_against_the_top_on_the_structures_mesh": 0.0, "parting_C1–N5_Å": 2.04, "bonded": "C to 1 Rh; N to 2 Rh and 1 Si"}, "after": {"eV_against_the_top_on_the_structures_mesh": -1.69, "parting_C1–N5_Å": 3.92, "bonded": "C to 1 Si; N to 2 Rh and 1 Si"}}, "at_the_top": {"bonds_to_the_slab_Å": {"C1–Rh(s)": [2.35], "N5–Si(s)": [1.75], "N5–Rh(s)": [2.08, 2.14]}, "own_bonds_Å": {"C1–H2": 1.1, "C1–H3": 1.09, "C1–H4": 1.09}, "bader_charge_e": -1.16, "bader_charges_e": {"C1": -0.05, "H2": 0.04, "H3": 0.04, "H4": 0.04, "N5": -1.23}, "work_function_eV": {"clean": 4.84, "with_it": 4.73}, "d_band_centre_of_the_bonded_atoms_when_clean_eV": -2.06, "largest_move_of_a_slab_atom_Å": 0.46, "wavenumbers_cm-1": "456i 127 258 292 316 363 561 711 818 1114 1371 1379 2916 3046 3114", "structure_Å": "C1 0.00 0.00 1.79; H2 0.11 1.09 1.64; H3 -1.04 -0.25 2.02; H4 0.71 -0.38 2.53; N5 0.14 -1.79 0.82; Rh(s) 0.67 -0.15 -0.45; Rh(s) -0.83 -2.69 -0.78; Si(s) 1.68 -2.46 0.34"}}, "run_times": ["a search for a fragment's poses with the learned potential PET-MAD (101 atoms): 281 s on 16 vCPUs (Intel Xeon).", "a search for a step's saddles with the learned potential PET-MAD (101 atoms): 1,063 s on 16 vCPUs (AMD EPYC).", "rev-vdW-DF2 search for a saddle and its ends in our DFT code, with the learned potential PET-MAD choosing the steps, 2 runs (101 atoms): 562 to 973 s each on 16 vCPUs (AMD EPYC).", "rev-vdW-DF2 relaxation of a slab in our DFT code (96 atoms): 34 s on 16 vCPUs (AMD EPYC).", "rev-vdW-DF2 single point on a slab in our DFT code, with a search for lower electronic states, 3 runs (96 to 101 atoms): 20 to 383 s each on 16 vCPUs (AMD EPYC, Intel Xeon).", "r²SCAN+rVV10 single point on a slab in our DFT code, with a search for lower electronic states, 2 runs (96 to 101 atoms): 98 to 164 s each on 16 vCPUs (AMD EPYC).", "optB88-vdW single point on a slab in our DFT code, with a search for lower electronic states, 2 runs (96 to 101 atoms): 34 to 51 s each on 16 vCPUs (AMD EPYC).", "RPBE single point on a slab in our DFT code, with a search for lower electronic states, 2 runs (96 to 101 atoms): 19 to 37 s each on 16 vCPUs (AMD EPYC).", "searches for saddles and their ends with a learned potential, and not DFT (101 atoms): 38 s on one shared H100.", "rev-vdW-DF2 force constants of an adsorbate by finite differences in our DFT code (101 atoms): 646 s on 16 vCPUs (AMD EPYC)."]}